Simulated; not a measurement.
{"property": "hyperfine couplings of a paramagnetic defect, as ESR and ENDOR would see them", "host": "bixbyite Y₂O₃", "formula": "Y2O3", "defect": "F on a site of O next to F on a site of O", "symbol": "F_O–F_O", "charge": -1, "spin_S": "1/2", "method": "Every coupling is calculated by DFT, and not measured, in the plane-wave PAW program VASP 6.6.1 (a patched build), with the tensors as in Szász, Hornos, Marsman and Gali (Phys. Rev. B 88, 075202). Each is under its method's name: the screened hybrid HSE06; DD-PBE0, an unscreened hybrid with a share of 1/ε∞ = 0.267 of exact exchange (with ε∞ from r²SCAN in our DFT code); the meta-GGA r²SCAN; or the GGA PBEsol. With less exact exchange a trapped carrier tends to spread further. The cell has 160 sites, on r²SCAN's lattice from our DFT code, with the Γ point alone, a cutoff of 400 eV and the PAW files F, O and Y_sv. The starting structure and the spin came from an earlier search over sites, shapes and spins, in r²SCAN and HSE06 in our DFT code. HSE06 relaxed it at that spin, aiming at forces under 0.05 eV/Å. Each method was then made self-consistent at that one structure and spin, from HSE06's orbitals. The contact term includes VASP's perturbative term for the core's polarisation at F and O, which VASP finds with a GGA's potential in every method. It leaves out the frozen core's polarisation at Y. The calculation is scalar-relativistic, with no spin–orbit coupling, and so has no g shift and no orbital term. It has no vibrations either. Nuclear spins, moments and abundances are from EasySpin's table, after Stone (IAEA INDC(NDS)-0658 and 0650).", "lab_check": "Couplings of a host's own d metal, or of a guest like it, with spin in its d shell are hardly checked, and may be as poor as those of other transition metals. For transition-metal guests' own nuclei, the method missed its check against 28 measured couplings: HSE06's median error in a coupling's size was 39%, with 8 within 30%. DD-PBE0's was 39%, r²SCAN's 51% and PBEsol's 48%. Even the 16 d³ and d⁵ ions of V to Fe, which have little orbital moment, were all too small in size in HSE06, by 30 to 57%. The 5 d⁷ and d⁸ ions of Co, Ni and Cu, whose orbital term is left out, were all too large, by 15 to 216%. For nuclei other than transition-metal guests' own, the method passed its check against 73 measured couplings of 45 centres: HSE06's median error in a coupling's size was 7%, with 65 within 30%. DD-PBE0's was 7%, r²SCAN's 10% and PBEsol's 19%. HSE06's median error in 16 measured quadrupole couplings' sizes was 8%, and 58 of 71 centres had the point group of their source's model. Signs weren't checked, and many of the measured values were read from abstracts or from others' tables. Another 8 measured centres have no finished calculation.", "known_error": "In tests in HSE06 on a few centres, the largest coupling of the atom with the most spin changed by up to 7% in a cell twice as large (5 centres, in SiC, AlN, Si₃N₄ and HfO₂), by up to 3% with a higher cutoff and finer grids (9 centres), and by under 1% when relaxed further (10). In the first two of those tests, weaker couplings changed by up to 11% and 6%. All of those were at the Γ point. For five more centres in smaller cells of InGaZnO₄, In₂O₃ and ZnO, three of them at a mean-value point, the higher cutoff and finer grids changed none by over 4%. In narrower gaps the spin reaches further, and the errors are larger: for Se⁺ in Si, in PBEsol, 512 sites on a mesh changed the nearest Si's coupling by about 20%, and a weaker one by over a factor of two. Each PAW file was tested on a few small radicals or free ions, against all-electron X2C in PySCF in the same functional, with the coupling's operator by our own code. Each isotope below has VASP's error in a for the worst test with s-like spin, and for the worst with pure p or d spin, whose a comes from polarisation alone, where there was such a test. Those errors are percentages of the all-electron HSE06 value, and a positive one lies on the side away from zero. With p or d spin, much of r²SCAN's and PBEsol's difference from HSE06 in a is this error in the core's treatment, so b and the atoms' spins compare the functionals more fairly. The field gradients weren't tested in that way. Quadrupole couplings of B, Zn, Ga, Ge and In may be somewhat off. Searching 61 defects again, with three times the random moves, found a lower state at 7 of their 183 stable charges (4%).", "definitions": "Couplings are for H = S·A·I, with the state's whole spin S, and include the sign of the isotope's magnetic moment. The isotropic part a is the contact term. The axial part b is half of the dipolar principal value of largest size, so an axial tensor has a + 2b along its axis and a − b across it. At g = 2, 28.0 MHz splits a line by 1 mT. Vzz is the electric field gradient's principal value of largest size, and η is |Vxx − Vyy|/|Vzz|. In the methods other than HSE06, b and Vzz are from the principal values whose axes lie nearest to HSE06's. An atom's spin is the net spin, in electrons, of all the space that is nearer to it than to any other atom, so a vacancy's is shared among its neighbours. The parts by angular momentum are those within its PAW sphere, which misses much of a diffuse orbital and can take in some of a neighbour's. Places are in Å from the defect's middle. They and the axes are in the Cartesian frame of the primitive cell below. A small v is a vacancy.", "notes": ["Spin lies in the d shell of Y. Except in high-spin d⁵ and octahedral d³, the missing orbital term can change its couplings by up to a factor of three, or even their sign."], "structure_in_HSE06": {"in_words": "One F lies between the sites, with 4 Y at 2.33 to 2.42 Å, 1 F at 2.49 Å and 5 O at 2.58 to 2.71 Å. One F lies on a 4-fold site of O, with 4 Y at 2.34 to 2.49 Å, 1 F at 2.49 Å and 4 O at 2.75 to 2.92 Å. A 4-fold site of O is empty, 4.52 Å from the F and 3.45 Å from the F. Those two atoms are 2.49 Å apart.", "atoms_as_element_x_y_z_spin": ["F -0.86 1.14 -1.60 0.00", "F -0.79 0.65 0.85 0.00", "Y 0.59 -3.00 -0.88 0.00", "Y -2.42 -0.29 -0.64 0.00", "Y 0.61 2.38 -0.27 0.00", "Y 0.77 -0.19 2.38 0.22", "Y -2.11 2.05 2.19 0.00", "Y 3.33 -2.69 2.18 0.02", "Y 2.96 -0.28 -0.55 0.01", "Y -1.99 2.65 -3.11 0.00", "Y 0.51 -0.21 -3.06 0.00", "O -0.37 3.67 -1.79 0.00", "O -3.37 1.08 -2.21 0.00", "O -0.81 -1.48 -1.66 0.00", "O 1.78 1.23 -1.80 0.00", "O -0.90 1.10 -4.30 0.00", "O -0.55 1.24 3.53 0.04", "O 2.04 1.05 1.00 0.04", "O -3.60 1.19 0.72 0.00", "O 2.06 -1.66 -2.08 0.00", "O -0.89 3.56 1.05 0.00", "O 4.53 -1.36 0.65 0.00", "O 2.03 -1.46 3.63 0.04", "O -0.47 -4.14 0.72 0.00"]}, "spin_on_all_atoms_by_element": {"HSE06": {"F": 0.0, "O": 0.35, "Y": 0.65}, "DD-PBE0": {"F": 0.0, "O": 0.35, "Y": 0.65}, "r²SCAN": {"F": 0.0, "O": 0.35, "Y": 0.65}, "PBEsol": {"F": 0.01, "O": 0.34, "Y": 0.66}}, "isotopes": {"¹⁹F": {"I": "1/2", "γ/2π_MHz/T": 40.078, "natural_abundance_percent": 100.0, "tests_on_radicals": {"with s-like spin": {"all_electron_a_in_HSE06_MHz": 999, "VASP's_error_percent": {"HSE06": -1, "r²SCAN": 7, "PBEsol": 0}}, "with pure p spin": {"all_electron_a_in_HSE06_MHz": 153, "VASP's_error_percent": {"HSE06": 32, "r²SCAN": 205, "PBEsol": 59}}, "VASP's_error_in_b_in_HSE06_percent": 1}}, "⁸⁹Y": {"I": "1/2", "γ/2π_MHz/T": -2.095, "natural_abundance_percent": 100.0, "tests_on_radicals": {"with pure d spin": "none", "with s-like spin": {"all_electron_a_in_HSE06_MHz": -782, "VASP's_error_percent": {"HSE06": 3, "r²SCAN": 4, "PBEsol": 3}}, "VASP's_error_in_b_in_HSE06_percent": 8}}, "¹⁷O": {"I": "5/2", "γ/2π_MHz/T": -5.774, "Q_barn": -0.0256, "natural_abundance_percent": 0.038, "tests_on_radicals": {"with s-like spin": {"all_electron_a_in_HSE06_MHz": -275, "VASP's_error_percent": {"HSE06": 3, "r²SCAN": 15, "PBEsol": 6}}, "with pure p spin": {"all_electron_a_in_HSE06_MHz": -58.8, "VASP's_error_percent": {"HSE06": 5, "r²SCAN": 69, "PBEsol": 19}}, "VASP's_error_in_b_in_HSE06_percent": 2}}}, "about_the_shells": "No symmetry was imposed on the runs. The approximate point group has those of the crystal's operations that keep the nearby atoms within 0.07 Å (0.2 Å in a flexible network, if its bonds match), and the main spins and their couplings within 15%, in HSE06 or on a mesh if one was run. Spins and tensors are averaged over it, since the supercell and its k-point often have less symmetry than the defect. Where they split like nuclei by more than that, the group found is too low. A shell is the nuclei of one element that lie about as far from the defect's middle and whose principal values match within about 5% of the largest, by symmetry or by chance. Its values are their mean, and its place, neighbours and axis are those of one of them. Only the defect's own atoms, those with the most spin and the most strongly coupled are given, and none that lies nearly as close to the defect's image in the next cell. The values are for one frozen structure, whose spin can be gathered on fewer atoms than ESR finds. A real centre that hops or tunnels between like distortions shows their average, and one on another of the host's sites may differ.", "approximate_point_group": "C1", "shells": [{"nucleus": "¹⁹F", "count": 1, "role": "the defect's own", "place_Å": "-0.79 0.65 0.85", "from_the_nearest_atom_with_the_most_spin_Å": 2.34, "neighbours": "4 Y at 2.34 to 2.49 Å and 1 F at 2.49 Å", "spin_on_each_atom": {"HSE06": 0.002, "DD-PBE0": 0.002, "r²SCAN": -0.001, "PBEsol": 0.005}, "spin_in_its_sphere_in_HSE06": {"p": 0.001}, "isotropic_a_MHz": {"HSE06": 6.77, "DD-PBE0": 5.92, "r²SCAN": 2.67, "PBEsol": 15.4}, "core's_part_of_a_in_HSE06_MHz": -0.9, "axial_b_MHz": {"HSE06": 1.71, "DD-PBE0": 1.59, "r²SCAN": 1.83, "PBEsol": 2.62}, "principal_values_in_HSE06_MHz": [10.2, 6.62, 3.51]}, {"nucleus": "¹⁹F", "count": 1, "role": "the defect's own", "place_Å": "-0.86 1.14 -1.60", "from_the_nearest_atom_with_the_most_spin_Å": 4.5, "neighbours": "4 Y at 2.33 to 2.42 Å, 1 F at 2.49 Å and 4 O at 2.58 to 2.65 Å", "spin_on_each_atom": {"HSE06": 0.0, "DD-PBE0": 0.0, "r²SCAN": 0.0, "PBEsol": 0.0}, "isotropic_a_MHz": {"HSE06": -0.01, "DD-PBE0": -0.01, "r²SCAN": 0.29, "PBEsol": -0.1}, "core's_part_of_a_in_HSE06_MHz": 0.0, "axial_b_MHz": {"HSE06": 0.32, "DD-PBE0": 0.32, "r²SCAN": 0.28, "PBEsol": 0.34}, "principal_values_in_HSE06_MHz": [0.64, -0.37, -0.3], "axis_of_b_in_HSE06": "0.44 0.03 0.90"}, {"nucleus": "⁸⁹Y", "count": 1, "role": "the one with the most spin in HSE06", "place_Å": "0.77 -0.19 2.38", "neighbours": "4 O at 2.19 to 2.34 Å and 1 F at 2.34 Å", "spin_on_each_atom": {"HSE06": 0.215, "DD-PBE0": 0.214, "r²SCAN": 0.197, "PBEsol": 0.214}, "spin_in_its_sphere_in_HSE06": {"s": 0.013, "p": 0.024, "d": 0.119, "f": 0.003}, "isotropic_a_MHz": {"HSE06": -53.0, "DD-PBE0": -53.0, "r²SCAN": -41.6, "PBEsol": -52.1}, "axial_b_MHz": {"HSE06": -2.81, "DD-PBE0": -2.9, "r²SCAN": -2.56, "PBEsol": -2.77}, "principal_values_in_HSE06_MHz": [-58.6, -50.4, -50.0], "axis_of_b_in_HSE06": "0.58 0.60 0.55"}, {"nucleus": "⁸⁹Y", "count": 1, "place_Å": "0.68 2.29 5.08", "from_the_nearest_atom_with_the_most_spin_Å": 3.67, "neighbours": "6 O at 2.25 to 2.37 Å", "spin_on_each_atom": {"HSE06": 0.127, "DD-PBE0": 0.128, "r²SCAN": 0.124, "PBEsol": 0.12}, "spin_in_its_sphere_in_HSE06": {"s": 0.005, "p": 0.021, "d": 0.06, "f": 0.004}, "isotropic_a_MHz": {"HSE06": -19.3, "DD-PBE0": -19.6, "r²SCAN": -15.8, "PBEsol": -18.4}, "axial_b_MHz": {"HSE06": -2.89, "DD-PBE0": -2.94, "r²SCAN": -3.04, "PBEsol": -2.76}, "principal_values_in_HSE06_MHz": [-25.0, -16.8, -15.9], "axis_of_b_in_HSE06": "0.67 -0.56 -0.49"}, {"nucleus": "⁸⁹Y", "count": 1, "place_Å": "3.57 -0.22 4.72", "from_the_nearest_atom_with_the_most_spin_Å": 3.65, "neighbours": "6 O at 2.25 to 2.37 Å", "spin_on_each_atom": {"HSE06": 0.131, "DD-PBE0": 0.132, "r²SCAN": 0.128, "PBEsol": 0.124}, "spin_in_its_sphere_in_HSE06": {"s": 0.005, "p": 0.022, "d": 0.063, "f": 0.004}, "isotropic_a_MHz": {"HSE06": -18.5, "DD-PBE0": -18.9, "r²SCAN": -15.4, "PBEsol": -17.6}, "axial_b_MHz": {"HSE06": -3.04, "DD-PBE0": -3.09, "r²SCAN": -3.21, "PBEsol": -2.92}, "principal_values_in_HSE06_MHz": [-24.6, -15.9, -15.0], "axis_of_b_in_HSE06": "-0.51 0.68 -0.53"}, {"nucleus": "⁸⁹Y", "count": 1, "place_Å": "3.19 2.65 2.19", "from_the_nearest_atom_with_the_most_spin_Å": 3.74, "neighbours": "6 O at 2.24 to 2.37 Å", "spin_on_each_atom": {"HSE06": 0.12, "DD-PBE0": 0.121, "r²SCAN": 0.117, "PBEsol": 0.115}, "spin_in_its_sphere_in_HSE06": {"s": 0.004, "p": 0.019, "d": 0.057, "f": 0.004}, "isotropic_a_MHz": {"HSE06": -17.2, "DD-PBE0": -17.5, "r²SCAN": -14.0, "PBEsol": -17.2}, "axial_b_MHz": {"HSE06": -2.64, "DD-PBE0": -2.68, "r²SCAN": -2.79, "PBEsol": -2.52}, "principal_values_in_HSE06_MHz": [-22.4, -15.0, -14.1], "axis_of_b_in_HSE06": "-0.54 -0.50 0.68"}, {"nucleus": "¹⁷O", "count": 1, "place_Å": "1.99 0.70 6.04", "from_the_nearest_atom_with_the_most_spin_Å": 3.97, "neighbours": "4 Y at 2.22 to 2.28 Å", "spin_on_each_atom": {"HSE06": 0.065, "DD-PBE0": 0.066, "r²SCAN": 0.063, "PBEsol": 0.058}, "spin_in_its_sphere_in_HSE06": {"s": 0.002, "p": 0.013}, "isotropic_a_MHz": {"HSE06": -14.3, "DD-PBE0": -14.8, "r²SCAN": -16.1, "PBEsol": -10.5}, "core's_part_of_a_in_HSE06_MHz": 2.19, "axial_b_MHz": {"HSE06": -3.46, "DD-PBE0": -3.57, "r²SCAN": -3.82, "PBEsol": -2.91}, "principal_values_in_HSE06_MHz": [-21.2, -11.0, -10.6], "axis_of_b_in_HSE06": "-0.08 -0.19 0.98", "quadrupole_coupling_eQVzz/h_MHz": {"HSE06": -0.81, "DD-PBE0": -0.82, "r²SCAN": -0.87, "PBEsol": -0.8}, "η_in_HSE06": 0.9}, {"nucleus": "¹⁷O", "count": 1, "place_Å": "1.61 3.61 3.51", "from_the_nearest_atom_with_the_most_spin_Å": 4.06, "neighbours": "4 Y at 2.22 to 2.29 Å", "spin_on_each_atom": {"HSE06": 0.06, "DD-PBE0": 0.061, "r²SCAN": 0.059, "PBEsol": 0.054}, "spin_in_its_sphere_in_HSE06": {"s": 0.001, "p": 0.012}, "isotropic_a_MHz": {"HSE06": -12.8, "DD-PBE0": -13.3, "r²SCAN": -14.5, "PBEsol": -9.6}, "core's_part_of_a_in_HSE06_MHz": 2.01, "axial_b_MHz": {"HSE06": -3.17, "DD-PBE0": -3.26, "r²SCAN": -3.52, "PBEsol": -2.7}, "principal_values_in_HSE06_MHz": [-19.1, -9.78, -9.5], "axis_of_b_in_HSE06": "-0.22 0.97 -0.13", "quadrupole_coupling_eQVzz/h_MHz": {"HSE06": -0.84, "DD-PBE0": -0.84, "r²SCAN": -0.89, "PBEsol": -0.82}, "η_in_HSE06": 0.77}], "agreement_between_methods": {"about": "Each is against HSE06. The overlap is 1 − Σ|s − s′|/Σ(|s| + |s′|) over all atoms, and is 1 where their spins are the same. The counts and the mean are over the shells above that have a principal value of 5 MHz or more in HSE06, and the mean is of the changes' sizes, in the principal value whose axis lies nearest to that of HSE06's largest. DD-PBE0 has nearly HSE06's share of exact exchange in this host, so their agreement is little test.", "DD-PBE0": {"overlap_of_the_atoms'_spins": 1.0, "shells_with_the_same_sign_of_a": "7 of 7", "same_strongest_shell": true, "mean_change_in_the_largest_principal_value_percent": 3}, "r²SCAN": {"overlap_of_the_atoms'_spins": 0.95, "shells_with_the_same_sign_of_a": "7 of 7", "same_strongest_shell": true, "mean_change_in_the_largest_principal_value_percent": 17}, "PBEsol": {"overlap_of_the_atoms'_spins": 0.95, "shells_with_the_same_sign_of_a": "7 of 7", "same_strongest_shell": true, "mean_change_in_the_largest_principal_value_percent": 23}}, "host_crystal": {"space_group": "Ia-3", "primitive_cell_Å": ["5.3045 5.3045 5.3045", "5.3045 -5.3045 -5.3045", "-5.3045 5.3045 -5.3045"], "supercell_matrix": [[-1, 1, 0], [0, -1, 1], [1, 2, 1]], "nearest_image_Å": 15}, "run_times": ["a rough start in PBEsol or PBEsol+U, an HSE06 relaxation, and the couplings in HSE06 and then in the three other methods, in VASP (160 atoms): 5,810 s on 32 vCPUs (AMD EPYC)."]}